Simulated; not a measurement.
{"series": "Ions by the loss of OH from SnMe(OH)ₙ, in the gas", "what_changes": "the number of OH ligands, n", "about": "These values are gathered from the members' own records, and the series may have further members that aren't given here. A pair of members is compared in the methods that have both. The methods disagree on it if two put it in opposite orders, each by more than any stated margin, and it's otherwise too close to tell if one is within that margin. Signs are counted likewise. A percentage is null where the mean size is within the margin. Agreement between methods doesn't show that they're right.", "quantities": [{"quantity": "the threshold at 0 K of dissociative attachment, with the electron on what is lost, in eV", "methods_and_checks": ["A threshold is the least energy that an electron has to bring for the parts at rest, with no barrier or resonance calculated, and a negative one means that the step gives out energy. Single points in PySCF, in a triple-zeta basis with diffuse functions (quadruple zeta for CCSD(T)), on ωB97X-D3(BJ) structures, with a shared spin–orbit shift and, unless the value is vertical, zero-point energy. A member may never have been made. Each ion has the lowest form that any start reached. Other isomers weren't searched for, and may lie lower. Thresholds of attachment aren't checked against measurements."], "members": [{"member": "e⁻ + SnMe(OH) → SnMe + OH⁻", "ωB97M-V": 2.21, "PBE0-D3(BJ)": 2.23, "r²SCAN-D4": 2.27, "B2GP-PLYP-D3(BJ)": 2.2, "CCSD(T)": 2.2}, {"member": "e⁻ + SnMe(OH)2 → SnMe(OH) + OH⁻", "ωB97M-V": 0.7, "PBE0-D3(BJ)": 0.83, "r²SCAN-D4": 0.9, "B2GP-PLYP-D3(BJ)": 0.63, "CCSD(T)": 0.63}, {"member": "e⁻ + SnMe(OH)3 → SnMe(OH)2 + OH⁻", "ωB97M-V": 2.21, "PBE0-D3(BJ)": 2.19, "r²SCAN-D4": 2.12, "B2GP-PLYP-D3(BJ)": 2.16, "CCSD(T)": 2.25}], "agreement": {"margin": 0.05, "all methods": {"on_each_member's_sign": {"agree": 3, "disagree": 0}, "on_each_pair's_order": {"agree": 2, "disagree": 0, "too_close_to_tell": 1}}, "PBE0-D3(BJ) against ωB97M-V": {"on_each_member's_sign": {"agree": 3, "disagree": 0}, "on_each_pair's_order": {"agree": 2, "disagree": 0, "too_close_to_tell": 1}, "mean_difference": 0.0433, "mean_absolute_difference_as_percent_of_the_mean_size": 3.3, "mean_absolute_difference_in_changes_between_members_as_percent_of_their_mean_size": 9.9}, "r²SCAN-D4 against ωB97M-V": {"on_each_member's_sign": {"agree": 3, "disagree": 0}, "on_each_pair's_order": {"agree": 2, "disagree": 0, "too_close_to_tell": 1}, "mean_difference": 0.0567, "mean_absolute_difference_as_percent_of_the_mean_size": 6.8, "mean_absolute_difference_in_changes_between_members_as_percent_of_their_mean_size": 19.2}, "B2GP-PLYP-D3(BJ) against ωB97M-V": {"on_each_member's_sign": {"agree": 3, "disagree": 0}, "on_each_pair's_order": {"agree": 2, "disagree": 0, "too_close_to_tell": 1}, "mean_difference": -0.0433, "mean_absolute_difference_as_percent_of_the_mean_size": 2.5, "mean_absolute_difference_in_changes_between_members_as_percent_of_their_mean_size": 4.0}, "CCSD(T) against ωB97M-V": {"on_each_member's_sign": {"agree": 3, "disagree": 0}, "on_each_pair's_order": {"agree": 2, "disagree": 0, "too_close_to_tell": 1}, "mean_difference": -0.0133, "mean_absolute_difference_as_percent_of_the_mean_size": 2.3, "mean_absolute_difference_in_changes_between_members_as_percent_of_their_mean_size": 7.3}}}, {"quantity": "the threshold at 0 K of dissociative ionisation, in eV", "methods_and_checks": ["A threshold is the least energy that an electron has to bring for the parts at rest, with no barrier or resonance calculated, and a negative one means that the step gives out energy. Single points in PySCF, in a triple-zeta basis with diffuse functions (quadruple zeta for CCSD(T)), on ωB97X-D3(BJ) structures, with a shared spin–orbit shift and, unless the value is vertical, zero-point energy. A member may never have been made. Each ion has the lowest form that any start reached. Other isomers weren't searched for, and may lie lower. The check that follows covers only the members that are marked as within it. On 16 measured thresholds of dissociative ionisation (of halomethanes, three hydrides and three carbonyls), ωB97M-V is off by a mean of 0.25 eV (2.1%), which passes the limit of 3% that was set beforehand, as do its trends."], "members": [{"member": "e⁻ + SnMe(OH) → SnMe⁺ + OH + 2 e⁻", "ωB97M-V": 10.64, "PBE0-D3(BJ)": 10.59, "r²SCAN-D4": 10.75, "B2GP-PLYP-D3(BJ)": 10.66, "CCSD(T)": 10.75}, {"member": "e⁻ + SnMe(OH)2 → SnMe(OH)⁺ + OH + 2 e⁻", "ωB97M-V": 10.64, "PBE0-D3(BJ)": 10.52, "r²SCAN-D4": 10.59, "B2GP-PLYP-D3(BJ)": 10.57, "CCSD(T)": 10.72}, {"member": "e⁻ + SnMe(OH)3 → SnMe(OH)2⁺ + OH + 2 e⁻", "ωB97M-V": 11.13, "PBE0-D3(BJ)": 10.98, "r²SCAN-D4": 11.03, "B2GP-PLYP-D3(BJ)": 11.09, "CCSD(T)": 11.24}], "agreement": {"margin": 0.05, "all methods": {"on_each_member's_sign": {"agree": 3, "disagree": 0}, "on_each_pair's_order": {"agree": 2, "disagree": 0, "too_close_to_tell": 1}}, "PBE0-D3(BJ) against ωB97M-V": {"on_each_member's_sign": {"agree": 3, "disagree": 0}, "on_each_pair's_order": {"agree": 2, "disagree": 0, "too_close_to_tell": 1}, "mean_difference": -0.107, "mean_absolute_difference_as_percent_of_the_mean_size": 1.0, "mean_absolute_difference_in_changes_between_members_as_percent_of_their_mean_size": 20.4}, "r²SCAN-D4 against ωB97M-V": {"on_each_member's_sign": {"agree": 3, "disagree": 0}, "on_each_pair's_order": {"agree": 2, "disagree": 0, "too_close_to_tell": 1}, "mean_difference": -0.0133, "mean_absolute_difference_as_percent_of_the_mean_size": 0.8, "mean_absolute_difference_in_changes_between_members_as_percent_of_their_mean_size": 42.9}, "B2GP-PLYP-D3(BJ) against ωB97M-V": {"on_each_member's_sign": {"agree": 3, "disagree": 0}, "on_each_pair's_order": {"agree": 2, "disagree": 0, "too_close_to_tell": 1}, "mean_difference": -0.03, "mean_absolute_difference_as_percent_of_the_mean_size": 0.4, "mean_absolute_difference_in_changes_between_members_as_percent_of_their_mean_size": 18.4}, "CCSD(T) against ωB97M-V": {"on_each_member's_sign": {"agree": 3, "disagree": 0}, "on_each_pair's_order": {"agree": 2, "disagree": 0, "too_close_to_tell": 1}, "mean_difference": 0.1, "mean_absolute_difference_as_percent_of_the_mean_size": 0.9, "mean_absolute_difference_in_changes_between_members_as_percent_of_their_mean_size": 6.1}}}, {"quantity": "the threshold at 0 K of dissociative attachment, with the electron on what remains, in eV", "methods_and_checks": ["A threshold is the least energy that an electron has to bring for the parts at rest, with no barrier or resonance calculated, and a negative one means that the step gives out energy. Single points in PySCF, in a triple-zeta basis with diffuse functions (quadruple zeta for CCSD(T)), on ωB97X-D3(BJ) structures, with a shared spin–orbit shift and, unless the value is vertical, zero-point energy. A member may never have been made. Each ion has the lowest form that any start reached. Other isomers weren't searched for, and may lie lower. Thresholds of attachment aren't checked against measurements."], "members": [{"member": "e⁻ + SnMe(OH) → SnMe⁻ + OH", "ωB97M-V": 3.09, "PBE0-D3(BJ)": 2.87, "r²SCAN-D4": 2.84, "B2GP-PLYP-D3(BJ)": 3.1, "CCSD(T)": 3.05}, {"member": "e⁻ + SnMe(OH)2 → SnMe(OH)⁻ + OH", "ωB97M-V": 1.82, "PBE0-D3(BJ)": 1.75, "r²SCAN-D4": 1.8, "B2GP-PLYP-D3(BJ)": 1.8, "CCSD(T)": 1.8}, {"member": "e⁻ + SnMe(OH)3 → SnMe(OH)2⁻ + OH", "ωB97M-V": 1.63, "PBE0-D3(BJ)": 1.61, "r²SCAN-D4": 1.58, "B2GP-PLYP-D3(BJ)": 1.61, "CCSD(T)": 1.68}], "agreement": {"margin": 0.05, "all methods": {"on_each_member's_sign": {"agree": 3, "disagree": 0}, "on_each_pair's_order": {"agree": 3, "disagree": 0}}, "PBE0-D3(BJ) against ωB97M-V": {"on_each_member's_sign": {"agree": 3, "disagree": 0}, "on_each_pair's_order": {"agree": 3, "disagree": 0}, "mean_difference": -0.103, "mean_absolute_difference_as_percent_of_the_mean_size": 4.7, "mean_absolute_difference_in_changes_between_members_as_percent_of_their_mean_size": 13.7}, "r²SCAN-D4 against ωB97M-V": {"on_each_member's_sign": {"agree": 3, "disagree": 0}, "on_each_pair's_order": {"agree": 3, "disagree": 0}, "mean_difference": -0.107, "mean_absolute_difference_as_percent_of_the_mean_size": 4.9, "mean_absolute_difference_in_changes_between_members_as_percent_of_their_mean_size": 15.8}, "B2GP-PLYP-D3(BJ) against ωB97M-V": {"on_each_member's_sign": {"agree": 3, "disagree": 0}, "on_each_pair's_order": {"agree": 3, "disagree": 0}, "mean_difference": -0.01, "mean_absolute_difference_as_percent_of_the_mean_size": 0.8, "mean_absolute_difference_in_changes_between_members_as_percent_of_their_mean_size": 2.1}, "CCSD(T) against ωB97M-V": {"on_each_member's_sign": {"agree": 3, "disagree": 0}, "on_each_pair's_order": {"agree": 3, "disagree": 0}, "mean_difference": -0.00333, "mean_absolute_difference_as_percent_of_the_mean_size": 1.7, "mean_absolute_difference_in_changes_between_members_as_percent_of_their_mean_size": 6.2}}}]}